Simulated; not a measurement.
{"formula": "(H3O)FeMo2O8·2H2O", "space_group": "P1", "property": "magnetic ground state among collinear orders", "method": {"name": "r²SCAN+U+rVV10 (U = 2.5 eV on Fe and 2.7 eV on Mo)", "program": "dft", "known_error": "On oxides and halides with a U in our tests, it told rightly whether a magnet has a net moment or is an antiferromagnet in 158 of 184, missed measured ordered moments by 0.3 μB on average, and gave an order to 10 of 11 that really have none. Its competing phases and elements may have used any of our builds. Put on one zero, their energies agreed within 0.13 meV per atom in nine of ten, but about one magnetic run in fifty ended in another state."}, "notes": ["The moments are spins alone, and a site's is that within a sphere whose radius is about 0.4 of its atom's shortest bond.", "A label such as O2 counts that element's sites, in the structure's order.", "In our tests on oxides, the gap in r²SCAN with a U missed measured ones by 0.5 eV on average, and was about as often too wide as too narrow."], "caution": "Some of these results are doubtful; see the notes after them.", "values": {"magnetic_order": "antiferromagnetic", "kind_of_order_is_decided_in_this_method": true, "net_moment_μB_per_formula_unit": 0.0, "site_moments_μB": {"Fe": [4.02, -4.02], "O2": [0.08, -0.08], "O4": [0.06, -0.06], "O8": [0.07, -0.07], "O10": [0.07, -0.07], "O11": [0.04, -0.04]}, "list_of_orders": [{"order": "the ground state's order (spins opposed in all of the Fe–Fe pairs at 5.69 Å, all at 5.87 Å and all at 7.79 Å)", "energy_meV_per_magnetic_atom": -2.2}, {"order": "spins opposed in all of the Fe–Fe pairs at 5.69 Å, all at 5.87 Å and none at 7.79 Å", "energy_meV_per_magnetic_atom": -2.2}, {"order": "spins opposed in all of the Fe–Fe pairs at 5.69 Å, none at 5.87 Å and none at 7.79 Å", "energy_meV_per_magnetic_atom": -1.9}, {"order": "spins opposed in all of the Fe–Fe pairs at 5.69 Å, none at 5.87 Å and all at 7.79 Å", "energy_meV_per_magnetic_atom": -1.9}, {"order": "parallel spins", "energy_meV_per_magnetic_atom": 0}]}, "structure": {"cell": {"a": 5.695, "b": 5.866, "c": 7.895, "alpha": 96.28, "beta": 110.99, "gamma": 113.07}, "sites": [["Fe", "1a", 0.0159, 0.0141, -0.0005], ["Mo", "1a", 0.346, 0.9661, 0.7132], ["Mo", "1a", 0.704, 0.1073, 0.2995], ["O", "1a", 0.1116, 0.3604, 0.9172], ["O", "1a", 0.0926, 0.85, 0.8089], ["O", "1a", 0.1766, 0.8555, 0.4667], ["O", "1a", 0.429, 0.1828, 0.1742], ["O", "1a", 0.5091, 0.2965, 0.7853], ["O", "1a", 0.5309, 0.5262, 0.5123], ["O", "1a", 0.5536, 0.7769, 0.2768], ["O", "1a", 0.6176, 0.8589, 0.8011], ["O", "1a", 0.8657, 0.2925, 0.539], ["O", "1a", 0.9395, 0.1792, 0.1899], ["O", "1a", 0.941, 0.7022, 0.1003], ["H", "1a", -0.0259, 0.5679, 0.0446], ["H", "1a", 0.0359, 0.746, 0.2411], ["H", "1a", 0.3165, 0.4618, 0.9678], ["H", "1a", 0.5412, 0.6238, 0.4119], ["H", "1a", 0.5763, 0.647, 0.6342], ["H", "1a", 0.6684, 0.4549, 0.5399], ["H", "1a", 1.0316, 0.3408, 0.7793]], "relaxed_in": "r²SCAN+U+rVV10 (U = 2.5 eV on Fe and 2.7 eV on Mo)", "starting_structure": "a calculated one from the Alexandria database"}, "ground_state": {"method": "r²SCAN+U+rVV10", "program": "dft", "energy_above_hull_meV_per_atom": 36}, "notes_on_the_results": {"notes": ["By their coarse meshes of k-points, the list's energies can be several meV off.", "Spins are opposed in all of the Fe–Fe pairs at 5.69 Å and in all at 5.87 Å. The spins form alternating (−1 1 1) layers, 4.3 Å apart.", "This is the lowest state found from 13 collinear starts. The list's distances and energies, per Fe, are from rougher runs with fewer k-points, on the structure relaxed from parallel spins. With the full k-points, and relaxed only where that promised a gain, this state lies 2.2 meV per Fe below parallel spins. Relaxing this order promised next to no gain, so its structure is the one to which the parallel start relaxed. The list leaves out further states, from −0.5 up."]}}